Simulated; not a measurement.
{"formula": "La2YbNbO6", "space_group": "P2_1/c", "property": "orbital make-up of the electronic states", "method": {"name": "r²SCAN, with Löwdin's projections of the states", "program": "our DFT code", "known_error": "In our tests on 61 crystals, our DFT code and VASP agreed within 0.05 eV on a centre and 1 point on a share nine times in ten, but another choice of orbitals often changes a share by 10 to 60% of itself, and typically moves a centre by 0.1 eV, or by 0.3 for an early metal's d and 0.7 for a metal's p."}, "notes": ["Our DFT code projects the states on free atoms' orbitals, made orthogonal by Löwdin's method, and our own script averages over energy, so counts and shares are approximate.", "A shell's centre is the mean energy of the middle 80% of its filled states, over all its element's atoms, and its marks are the means around their 10% and 90% points. Its count includes its share of the bonds, so a formally empty shell has one too.", "What a shell has below the lowest energy that is counted, as in the 2s bands of N, O and F, is left out, so its count can be short.", "Energies are from the valence-band top, and states are counted down to −12 eV. A shell may have gaps between its marks, so its centre is a mean and needn't be a level. Weight in a distant band can pull a mark far out, and the centre too.", "The shares of the highest filled and the lowest empty state are means over any states that are degenerate with them. Those within 0.3 eV can differ, since a flatter band nearby can outweigh that state.", "The rest of the states lies in shells that aren't named, such as most elements' outer s, or in no orbital, as between the atoms. Most metals' empty p shells aren't projected on, so their neighbours' counts and shares take in part of that weight.", "The d shells of La and Yb are wide enough to take in part of the neighbours' states, so their weight in the filled states can be too high.", "The f shell of La is empty in the free atom, so its count is mixed in from other states, and its weight in the filled states depends much on the projection.", "r²SCAN puts the empty f levels of La too low, so their share of the lowest empty states can be too high.", "These states are calculated without spin–orbit coupling, which would split Yb 4f, and could mix or swap the make-up of the band edges.", "The remaining notes are on the crystal's structure and ground state.", "r²SCAN binds trivalent Yb too weakly, by about 0.6 eV for each Yb atom beyond its usual error, and divalent YbCl₂ by 0.4, in our tests against measurement.", "r²SCAN puts ytterbium's filled 4f states too high, so the real gap may be much wider than r²SCAN's.", "With spin–orbit coupling a gap in r²SCAN is usually too narrow, so it needn't be nearer the real one than the gap without.", "r²SCAN can choose the wrong magnetic order, or give one to a crystal that really has none."], "caution": "The crystal's structure or ground state is in some doubt; see the notes after the results.", "structure": {"cell": {"a": 5.808, "b": 5.919, "c": 10.06, "beta": 124.99}, "sites": [["La", "4e", 0.2647, 0.0613, 0.7518], ["Yb", "2a", 0, 0, 0], ["Nb", "2d", 0.5, 0, 0.5], ["O", "4e", 0.1489, 0.0332, 0.2626], ["O", "4e", 0.259, 0.681, 0.0533], ["O", "4e", 0.381, 0.2096, 0.0642]], "relaxed_in": "r²SCAN", "starting_structure": "a calculated one from the Open Quantum Materials Database"}, "values": {"filled_shells": {"La 5d": {"electrons_per_atom": 1.2, "centre_eV": -6.06, "lower_mark_eV": -7.2, "upper_mark_eV": -3.5}, "La 4f": {"electrons_per_atom": 0.3, "centre_eV": -4.32, "lower_mark_eV": -6.6, "upper_mark_eV": -0.3}, "Yb 5d": {"electrons_per_atom": 0.9, "centre_eV": -6.05, "lower_mark_eV": -7.2, "upper_mark_eV": -4.2}, "Yb 4f": {"electrons_per_atom": 13.6, "centre_eV": -0.3, "lower_mark_eV": -0.4, "upper_mark_eV": -0.1}, "Nb 4d": {"electrons_per_atom": 2.8, "centre_eV": -5.26, "lower_mark_eV": -7.3, "upper_mark_eV": -0.4}, "O 2p": {"electrons_per_atom": 4.8, "centre_eV": -5.68, "lower_mark_eV": -7.1, "upper_mark_eV": -4.5}}, "shares_within_0.3_eV_of_the_valence_band_top_percent": {"Yb 4f": 92, "Nb 4d": 4, "O 2p": 2, "La 5d": 1, "La 4f": 1}, "shares_within_0.3_eV_of_the_conduction_band_bottom_percent": {"Nb 4d": 58, "O 2p": 15, "Yb 4f": 10, "La 4f": 7, "La 5d": 6, "Yb 5d": 3, "the rest": 2}, "shares_of_the_highest_filled_state_percent": {"Yb 4f": 68, "Nb 4d": 18, "O 2p": 9, "La 5d": 2, "La 4f": 1, "the rest": 2}, "shares_of_the_lowest_empty_state_percent": {"Nb 4d": 68, "O 2p": 11, "La 5d": 9, "Yb 5d": 7, "La 4f": 4, "the rest": 1}, "other_spins_edge_below_the_valence_band_top_eV": 0.24, "other_spins_edge_above_the_conduction_band_bottom_eV": 0.22, "top_and_bottom_have_opposite_spins": false}, "ground_state": {"method": "r²SCAN", "program": "our DFT code", "energy_above_hull_meV_per_atom": 68, "magnetic_order": "ferromagnetic", "kind_of_order_is_decided_in_this_method": false}, "notes_on_the_results": {"notes": ["The remaining notes are on the crystal's structure and ground state.", "The magnetic order is undecided, since the lowest states are too close to rank with confidence.", "The gap depends on the order: in r²SCAN and on the same k-points, another state, with opposed spins and no net moment, has a gap that is 0.17 eV wider."]}, "run_times": {"this_property": ["Our DFT code, r²SCAN single point with density of states (20 atoms, 100 k-points, 700-point k-mesh for the density of states, spin-polarised): 4.2 min on 16 vCPUs (Intel Xeon)."]}}